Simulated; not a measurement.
{"formula": "ZrRh6Ge4", "space_group": "P-6m2", "property": "optical response and colour of a metal", "method": {"name": "r²SCAN", "program": "dft", "known_error": "In our tests on 21 metals, its reflectance near 633 nm missed the measured one by 4 percentage points in the median, but by 19 to 28 in copper, TiN and AuAl₂, and in an earlier test by 38 in VN."}, "notes": ["The spectrum is that of independent particles, without local fields or spin–orbit coupling. The free electrons' damping isn't calculated, but taken as 0.1 eV. The transitions between bands are smeared by 0.1 eV, and their lifetimes, which would smooth peaks and dips, are left out.", "A reflectance is a flat surface's at normal incidence, and the colour is that of its mirror reflection in daylight. They and ε are means over polarisations. The film is free-standing and has that mean ε, and the sunlight is AM1.5G. The sphere is far smaller than the wavelength, and a value for a range is a mean over photon energy.", "The lowest plasmon is taken as the first energy at which ε₁ rises through zero with an ε₂ under 2, or under 5 if that zero is sharp. The strongest peak of energy loss can lie far higher. Over 8 eV ε₁ often grazes zero, so the plasmon can be many eV wide, and another zero could have counted. Its energy hasn't been tested against measurement."], "values": {"unscreened_plasma_energy_of_free_electrons_eV": 3.11, "least_unscreened_plasma_energy_over_polarisations_eV": 2.78, "polarisation_of_plasmon_and_onset": "along c", "lowest_plasmon_eV": 19.97, "interband_onset_eV": null, "reflectance_percent": {"450 nm": 49, "550 nm": 53, "633 nm": 53, "650 nm": 53}, "permittivity_at_633_nm": {"ε1": 4.0, "ε2": 23}, "interband_ε2": {"0.5 eV": 44, "0.75 eV": 44, "1 eV": 33, "1.25 eV": 30, "1.5 eV": 24, "2 eV": 22, "3 eV": 16, "5 eV": 10}, "colour_CIELAB": {"L*": 78, "a*": -1, "b*": 3, "C*": 3}, "sunlight_absorbed_by_an_opaque_piece_percent": 45, "daylight_through_a_10_nm_film_percent": 21, "width_of_hyperbolic_range_eV": 0.0, "absorption_of_a_small_sphere_in_water_um2_per_um3": {"400 to 700 nm": 13, "700 to 1350 nm": 4.6}, "mean_interband_ε2_from_800_to_2500_nm": 36}, "structure": {"cell": {"a": 7.152, "c": 3.737}, "sites": [["Zr", "1a", 0, 0, 0], ["Rh", "3j", 0.5333, 0.4667, 0], ["Rh", "3k", 0.1947, 0.8053, 0.5], ["Ge", "1c", "1/3", "2/3", 0], ["Ge", "3k", 0.8048, 0.1952, 0.5]], "relaxed_in": "r²SCAN", "starting_structure": "a calculated one, made by putting other elements into a structure from the Materials Project or the Crystallography Open Database and relaxing it with the learned potential PET-OMat"}, "ground_state": {"method": "r²SCAN", "program": "dft", "energy_above_hull_meV_per_atom": 11, "magnetic_order": "none"}, "notes_on_the_results": {"notes": ["The free electrons' plasma energy is 3.11 eV (2.8 across c and 3.7 along c). The plasmon is given for light polarised along c, where the crystal conducts best. That polarisation's ε₁ first rises through zero at 0.70 eV, but with an ε₂ of 31 that is too damped to count as a plasmon. The lowest zero that is sharp, or has little loss, is the plasmon at 19.97 eV.", "Up to 8 eV, the mean ε₂ of the transitions between bands has a local peak of 48 at 0.6 eV. For light polarised along c, the ε₂ of the transitions between bands is already over 1 at 0.3 eV, the lowest energy that is looked at, so no onset is given. A clear window, in which it stays under 1 just above the plasmon, is looked for only where the plasmon lies under 5 eV.", "At 633 nm, depending on the polarisation, it reflects 51% across c and 57% along c, a contrast of 6 points.", "The absorption of a small sphere of it in water has no strong, clear peak between 0.5 and 5 eV, but rises to 48 μm² per μm³ by 5 eV. The sphere's plasmon needs ε₁ near −3.5 and a small ε₂.", "From 4.66 eV to 5.32 eV, ε₁ is negative for one polarisation and positive for another, and that is the widest of several such stretches. But to count as hyperbolic it has to be larger in size than ε₂ in both, and no such range is 0.05 eV wide. Within that stretch it comes nearest at 4.75 eV, where ε is 1.1 + 10i across c and −1.3 + 12i along c."]}, "run_times": {"this_property": ["r²SCAN single point with independent-particle optics (11 atoms, 432 k-points, 174 bands, k·p interpolation between the k-points): 4.2 min on 4 vCPUs (AMD EPYC)."]}}